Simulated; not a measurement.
{"formula": "RbMgPO4·6H2O", "space_group": "Pmn2_1", "property": "spin–orbit splittings at the band edges", "method": {"name": "r²SCAN with spin–orbit coupling", "program": "dft", "known_error": "In our tests on 11 semiconductors with no atom heavier than tellurium, r²SCAN's split-off energies were typically 5% under the measured ones (in Carrier and Wei, arXiv:cond-mat/0403409), while its gaps are usually too narrow, and its spin splittings have had only one test against measurement (Sakano et al., arXiv:1205.3005)."}, "notes": ["The bands, and so the gap, were made self-consistent with spin–orbit coupling, with no atom moved.", "Coordinates of k are in the reciprocal axes of the conventional cell.", "The remaining notes are on the crystal's structure and ground state.", "The gap in r²SCAN+rVV10 is typically 20 to 30% too narrow, by our tests."], "values": {"r²SCAN_gap_without_the_coupling_eV": 5.53, "r²SCAN_gap_with_the_coupling_eV": 5.53, "valence_top_at": "near k = (0.33, 0.5, 0)", "conduction_bottom_at": "Γ", "valence_spin_splitting_meV": 2, "conduction_spin_splitting_meV": 0, "conduction_spin_splitting_coefficient_α_eV_Å": "under 0.05"}, "structure": {"cell": {"a": 6.735, "b": 6.105, "c": 11.235}, "sites": [["Rb", "2a", 0, 0.1615, 0.0104], ["Mg", "2a", 0, 0.1063, 0.3579], ["H", "2a", 0, 0.6543, 0.3903], ["H", "2a", 0, 0.7641, 0.5201], ["H", "4b", 0.1188, 0.4864, 0.2376], ["H", "4b", 0.2032, 0.2897, 0.5456], ["H", "4b", 0.1762, 0.6922, 0.925], ["H", "4b", 0.1737, 0.9015, 0.7117], ["H", "4b", 0.2523, 0.8524, 0.2247], ["P", "2a", 0, 0.5194, 0.7218], ["O", "2a", 0, 0.421, 0.2774], ["O", "2a", 0, 0.5451, 0.8576], ["O", "2a", 0, 0.7483, 0.6616], ["O", "2a", 0, 0.7939, 0.4325], ["O", "4b", 0.1882, 0.3965, 0.6805], ["O", "4b", 0.2144, 0.0062, 0.2409], ["O", "4b", 0.2258, 0.2153, 0.4682]], "relaxed_in": "r²SCAN+rVV10", "starting_structure": "a measured one from the Crystallography Open Database"}, "ground_state": {"method": "r²SCAN+rVV10", "program": "dft", "energy_above_hull_meV_per_atom": 0, "magnetic_order": "none"}, "notes_on_the_results": {"notes": ["Without the coupling, neither edge is a threefold level that lies clear of the other bands, so no split-off energy is given.", "Spins at the valence edge: the band's two branches lie 2.0 meV apart. The edge lies 0.156 Å⁻¹ from the zone-boundary point k = (0.5, 0.5, 0), where time reversal makes them meet, and 8.7 meV higher than the band there. That is more than the splitting, so the edge has been moved by something else, and no linear coefficient describes it.", "Spins at the conduction edge: the band's two branches lie within 1 meV of each other. Near Γ they have no splitting that is linear in k, or one with a coefficient under 0.05 eV Å."]}, "run_times": {"this_property": ["r²SCAN single point (50 atoms, 24 k-points): 20 s on 4 vCPUs (AMD EPYC).", "r²SCAN single point (50 atoms, 90 k-points): 21 s on 16 vCPUs (AMD EPYC).", "r²SCAN single point with band energies, 2 runs (50 atoms, 24 k-points): 13 s (bands at 14 k-points) and 25 s (bands at 58 k-points) on 16 vCPUs (AMD EPYC).", "r²SCAN+SOC single point with band energies (50 atoms, 24 k-points, with a search for the band edges over many further k-points): 2.1 min on 16 vCPUs (AMD EPYC).", "Together these used 50 vCPU-minutes."]}}